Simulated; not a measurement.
{"formula": "CaVO(AsO4)", "space_group": "P2_1", "property": "Bader charges", "method": {"name": "r²SCAN, with Bader's analysis of the density", "program": "our DFT code", "known_error": "In our tests on over 100 crystals, our DFT code's and VASP's mean charges of an element differed by 0.01 e in the median, and by about 0.3 e at most, in perchlorates, where our DFT code's match a calculation with all the electrons."}, "notes": ["Sites are numbered by element in the order of the structure's list, and are given only where an element's atoms differ by 0.05 e or more.", "A Bader charge is not an oxidation state: in a salt it's usually smaller, and in an alloy it also counts how the atoms share the space.", "Our own script averages the atoms' charges, and gives any maximum of the density on a bond between two like atoms of a non-metal or metalloid to those atoms.", "The remaining notes are on the crystal's structure and ground state.", "r²SCAN can choose the wrong magnetic order, or give one to a crystal that really has none."], "caution": "The crystal's structure or ground state is in some doubt; see the notes after the results.", "structure": {"cell": {"a": 5.813, "b": 8.948, "c": 7.577, "beta": 89.85}, "sites": [["Ca", "2a", 0.2249, 0, 0.1554], ["Ca", "2a", 0.272, 0.8303, 0.6667], ["V", "2a", 0.0145, 0.6578, 0.2576], ["V", "2a", 0.508, 0.1667, 0.7554], ["As", "2a", 0.232, 0.462, 0.5998], ["As", "2a", 0.2691, 0.3595, 0.0946], ["O", "2a", -0.0003, 0.3488, 0.5792], ["O", "2a", 0.0153, 0.4494, 0.1251], ["O", "2a", 0.1647, 0.581, 0.7627], ["O", "2a", 0.2428, 0.2481, 0.9128], ["O", "2a", 0.2456, 0.7518, 0.1173], ["O", "2a", 0.2565, 0.0858, 0.6377], ["O", "2a", 0.2579, 0.5763, 0.4183], ["O", "2a", 0.3392, 0.2424, 0.2589], ["O", "2a", 0.4902, 0.3752, 0.622], ["O", "2a", 0.4936, 0.4801, 0.081]], "relaxed_in": "r²SCAN", "starting_structure": "a calculated one from the Materials Project"}, "values": {"mean_charges_e": {"Ca": 1.66, "V": 1.9, "As": 2.81, "O": -1.27}, "charges_of_unlike_sites_e": {"O1": -1.28, "O2": -1.28, "O3": -1.28, "O4": -1.3, "O5": -1.24, "O6": -1.21, "O7": -1.31, "O8": -1.29, "O9": -1.27, "O10": -1.28}, "mean_basin_volumes_Å3": {"Ca": 12.3, "V": 8.0, "As": 7.5, "O": 14.1}}, "ground_state": {"method": "r²SCAN", "program": "our DFT code", "energy_above_hull_meV_per_atom": 111, "magnetic_order": "ferromagnetic", "kind_of_order_is_decided_in_this_method": false}, "notes_on_the_results": {"notes": ["The remaining notes are on the crystal's structure and ground state.", "The magnetic order is undecided, since the lowest states are too close to rank with confidence.", "Without a U, the gap in r²SCAN of a compound with moments on an open d shell can be several times too narrow."]}, "run_times": {"this_property": ["Our DFT code, r²SCAN single point with Bader charges (32 atoms, 120 k-points, spin-polarised): 2.1 min on 16 vCPUs (AMD EPYC)."]}}